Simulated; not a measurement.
{"formula": "La6MoO12", "space_group": "R-3", "property": "point defect", "of": {"defect": "Mo vacancy"}, "method": {"name": "HSE06 supercell at one k-point, with the atoms held where r²SCAN left them after a search in PBEsol, and corrected for its size", "program": "VASP 6.6.1, with our DFT code for the band gap and the permittivities, and pydefect 0.10.1 for the correction", "known_error": "This sort of defect wasn't checked systematically, but donors' levels deeper than 0.1 eV were 0.3 eV from measured ones on average, and anion vacancies' 0.5 eV."}, "notes": ["Charges from +4 to −6 were calculated, in a supercell of 57 atoms whose images lie 9.9 Å apart. There, at one mean-value k-point, away from Γ, VASP relaxed 77 defect structures with PBEsol, and then, with r²SCAN, the best at each charge that the defect held. A relaxation stops, often at its first step in the second functional, once it is predicted to gain under 4 meV more in the first or 8 meV in the second, and that gain is counted. One that runs out of steps may have up to 50 meV left. The size correction (after Kumagai and Oba) uses a static permittivity of 22 to 36 by axis.", "The remaining notes are on the crystal's structure and ground state.", "The gap in r²SCAN is typically 20 to 30% too narrow, by our tests."], "caution": "Some of these results are doubtful; see the notes after them.", "structure": {"cell": {"a": 10.294, "c": 9.939}, "sites": [["La", "18f", 0.0482, 0.2566, 0.6486], ["Mo", "3a", 0, 0, 0], ["O", "18f", 0.0375, 0.2277, 0.4046], ["O", "18f", 0.0403, 0.1754, 0.8939]], "relaxed_in": "r²SCAN", "starting_structure": "a calculated one from the Alexandria database"}, "values": {"stable_charges": null, "transition_levels": null}, "ground_state": {"method": "r²SCAN", "program": "our DFT code", "energy_above_hull_meV_per_atom": 8, "magnetic_order": "none"}, "notes_on_the_results": {"notes": ["VASP then ran HSE06 on twelve of the defect's structures and on the perfect cell, with the atoms held. Those are the states that were stable in r²SCAN or might become so, and the hybrid hasn't tested any other charge. The valence-band top is the perfect cell's highest level, moved by r²SCAN's step from its k-point to the true top, and the gap of 3.7 eV is HSE06's by our DFT code.", "Its levels in HSE06 aren't settled, since not every run finished soundly.", "Counting from the valence-band top, the study from r²SCAN's energies, in the same gap, has (+4/+3) at 0.50 eV; (+3/+2) at 0.98 eV; (+2/+1) at 1.14 eV; (+1/0) at 1.48 eV; (0/−2) at 1.60 eV; (−2/−3) at 1.84 eV; (−3/−6) at 2.03 eV. Not all of that study's levels are settled.", "These further numbers aren't settled. By HSE06's own states, at +4, +3, +2, +1, 0, −1, −2, −3, −4, −5 and −6, (+4/+3) lies 0.18 eV above the valence-band top, (+3/+1) lies 0.92 eV above the valence-band top, (+1/0) lies 1.56 eV above the valence-band top, (0/−2) lies 1.72 eV above the valence-band top, the metastable (−5/−6) lies 1.80 eV above the valence-band top, (−2/−3) lies 1.82 eV below the conduction-band bottom and (−3/−6) lies 1.58 eV below the conduction-band bottom."]}, "run_times": {"this_property": ["Our DFT code, r²SCAN single point (19 atoms, 54 k-points): 9 s on 4 vCPUs (Intel Xeon 6975P-C).", "Our DFT code, HSE06 single point with band energies (19 atoms, 54 k-points, bands at 2 k-points): 2.5 min on 16 vCPUs (AMD EPYC).", "Our DFT code, r²SCAN single point with band energies (19 atoms, 81 k-points, bands at 4 k-points): 19 s on 4 vCPUs (Intel Xeon Platinum 8488C).", "Our DFT code, r²SCAN DFPT Γ-point phonons, permittivity and Born charges with their ground state (19 atoms, 54 k-points, further k-points of its own for the field's response): 2.0 min on 4 vCPUs (Intel Xeon 6975P-C).", "pydefect, finite-size charge corrections, 103 runs: 2 to 5 s each on 4 vCPUs, summing to 4.0 min.", "Its runs, timed or not, include those on the perfect crystal, and the semilocal search for the defect's structures."]}}